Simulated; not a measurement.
{"formula": "C8H8N2O4S2", "space_group": "P2_1/c", "property": "spin–orbit splittings at the band edges", "method": {"name": "r²SCAN with spin–orbit coupling", "program": "dft", "known_error": "In our tests on 11 semiconductors with no atom heavier than tellurium, r²SCAN's split-off energies were typically 5% under the measured ones (in Carrier and Wei, arXiv:cond-mat/0403409), while its gaps are usually too narrow, and its spin splittings have had only one test against measurement (Sakano et al., arXiv:1205.3005)."}, "notes": ["The bands, and so the gap, were made self-consistent with spin–orbit coupling, with no atom moved.", "The crystal has an inversion, which with time reversal keeps every level twofold, so no band's spins are split.", "Coordinates of k are in the reciprocal axes of the conventional cell.", "The remaining notes are on the crystal's structure and ground state.", "In a crystal of molecules, the gap in r²SCAN+rVV10 was typically 35 to 45% narrower than by G₀W₀ in our tests."], "caution": "The crystal's structure or ground state is in some doubt; see the notes after the results.", "structure": {"cell": {"a": 6.976, "b": 12.026, "c": 6.218, "beta": 104.82}, "sites": [["C", "4e", 0.0096, 0.0633, 0.0052], ["C", "4e", 0.0661, 0.1336, 0.6466], ["C", "4e", 0.3358, 0.1105, 0.9401], ["C", "4e", 0.4039, 0.1499, 0.7435], ["H", "4e", 0.0806, 0.0902, 0.1743], ["H", "4e", 0.1346, 0.6034, 0.5505], ["H", "4e", 0.4834, 0.2288, 0.775], ["H", "4e", 0.4949, 0.0874, 0.6888], ["O", "4e", 0.2224, 0.1655, 0.572], ["O", "4e", 0.4317, 0.0918, 0.1282], ["N", "4e", 0.1324, 0.1006, 0.864], ["S", "4e", 0.1622, 0.6362, 1.007]], "relaxed_in": "r²SCAN+rVV10", "starting_structure": "a measured one from the Crystallography Open Database"}, "values": {"r²SCAN_gap_without_the_coupling_eV": 3.05, "r²SCAN_gap_with_the_coupling_eV": 3.05, "valence_top_at": "near k = (0.42, 0.04, −0.25)", "conduction_bottom_at": "zone-boundary point k = (0.5, 0, 0)", "valence_spin_splitting_meV": 0, "valence_spin_splitting_coefficient_α_eV_Å": 0, "conduction_spin_splitting_meV": 0, "conduction_spin_splitting_coefficient_α_eV_Å": 0}, "ground_state": {"method": "r²SCAN+rVV10", "program": "dft", "energy_above_hull_meV_per_atom": 242, "magnetic_order": "none"}, "notes_on_the_results": {"notes": ["Without the coupling, neither edge is a threefold level that lies clear of the other bands, so no split-off energy is given.", "The remaining notes are on the crystal's structure and ground state.", "The crystal's relaxation moved far from the starting structure.", "Its cell's c ends 12% shorter than in the measured structure from which it began. The calculation leaves out thermal and zero-point expansion."]}, "run_times": {"this_property": ["r²SCAN single point (48 atoms, 18 k-points): 19 s on 4 vCPUs (Intel Xeon).", "r²SCAN single point (48 atoms, 90 k-points): 22 s on 16 vCPUs (Intel Xeon).", "r²SCAN single point with band energies, 2 runs (48 atoms, 18 k-points): 11 s (bands at 31 k-points) and 18 s (bands at 79 k-points) on 16 vCPUs (AMD EPYC).", "r²SCAN+SOC single point with band energies (48 atoms, 18 k-points, with a search for the band edges over many further k-points): 22 s on 16 vCPUs (AMD EPYC).", "Together these used 21 vCPU-minutes."]}}